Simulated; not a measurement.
{"formula": "NbRh3In2", "space_group": "P4/mmm", "property": "electric field gradients and quadrupole couplings", "method": {"name": "r²SCAN", "program": "dft", "known_error": "In our tests on 74 crystals, 83 quadrupole couplings of various elements lay typically 10% from the measured ones, and within 25% four times in five, though small ones can be far off."}, "notes": ["The gradients are for atoms at rest. Vzz is the tensor's principal value of largest size. A coupling is the size of eQVzz/h, for the isotope's tabulated quadrupole moment Q (Stone, IAEA, INDC(NDS)-0833, 2021). A site's number counts its element's sites in the structure's order.", "Spin–orbit coupling is left out, which can move the gradients at and beside In. In our tests it moved some heavy elements' by next to nothing, and Bi's in Bi₂Se₃ by over half."], "caution": "Some of these results are doubtful; see the notes after them.", "values": {"sites": {"Nb": {"Vzz_1e21_V_per_m2": 2.02, "asymmetry": 0.0, "isotope": "93Nb", "quadrupole_coupling_size_MHz": 15.6, "highest_NQR_line_MHz": 2.61}, "Rh1": {"Vzz_1e21_V_per_m2": 3.99, "asymmetry": 0.0}, "Rh2": {"Vzz_1e21_V_per_m2": 1.4, "asymmetry": 0.0}, "In": {"Vzz_1e21_V_per_m2": -3.41, "asymmetry": 0.0, "Vzz_axis": "along c", "isotope": "115In", "quadrupole_coupling_size_MHz": 63.6, "highest_NQR_line_MHz": 10.6}}}, "structure": {"cell": {"a": 3.008, "c": 10.745}, "sites": [["Nb", "1a", 0, 0, 0], ["Rh", "1d", 0.5, 0.5, 0.5], ["Rh", "2h", 0.5, 0.5, 0.1654], ["In", "2g", 0, 0, 0.3349]], "relaxed_in": "r²SCAN", "starting_structure": "a calculated one from the Alexandria database"}, "ground_state": {"method": "r²SCAN", "program": "dft", "energy_above_hull_meV_per_atom": 43, "magnetic_order": "none"}, "notes_on_the_results": {"notes": ["By Löwdin's projections, In's p orbital along the axis of Vzz holds 0.78 electrons, and the two across it 0.70 each on average. These counts move charge from anions to cations, so they compare only between sites with like neighbours, and to about 0.03 electron. In our tests an imbalance of under 0.2 electron followed the gradient poorly.", "At Nb, Rh1 and Rh2, a coarser mesh of k-points may change the gradient by up to a quarter, or by 0.04 × 10²¹ V/m² where it is small."]}, "run_times": {"this_property": ["r²SCAN single point with electric field gradients (6 atoms, 3,920 k-points): 12 s on 16 vCPUs (AMD EPYC).", "r²SCAN single point with electric field gradients (6 atoms, 1,800 k-points): 18 s on 4 vCPUs (AMD EPYC).", "r²SCAN single point (6 atoms, 864 k-points): 16 s on 4 vCPUs (AMD EPYC).", "Together these used 5.5 vCPU-minutes."]}}